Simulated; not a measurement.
{"formula": "MgSn(BO3)2", "space_group": "R-3", "property": "surface energy and band edges", "of": {"face": "(1 0 -1 4)", "termination": "2 O, with MgSnB2O2 at 0.80 Å beneath it as cut"}, "method": {"name": "r²SCAN on a slab, with HSE06 for the band edges that are marked so", "program": "dft", "known_error": "In our tests on ten faces, ionisation energies were on average 0.4 eV off in HSE06 and 0.8 in r²SCAN, and up to 1.1 and 1.7 too low (MgO), and seven faces' affinities 0.3 and 0.4 eV off on average, and up to 0.9 and 1.2; the surface energy is untested."}, "notes": ["The band edges are the crystal's own, and leave out the face's states in the gap.", "The cut breaks 5.7 Mg–O (2.11 Å) and 5.7 Sn–O (2.07 Å) bonds per nm², for the two new faces together.", "The slab is bare and stoichiometric. A learned potential (PET-OMat) chose its cut and starting positions, from which r²SCAN relaxed it, with its middle held. A reconstruction may have been missed.", "The values leave out spin–orbit coupling.", "The remaining notes are on the crystal's structure and ground state.", "The gap in r²SCAN is typically 20 to 30% too narrow, by our tests."], "values": {"surface_energy_J_per_m2": 1.06, "ionisation_energy_eV": 8.19, "electron_affinity_eV": 3.51, "ionisation_energy_hse06_eV": 9.05, "electron_affinity_hse06_eV": 3.21, "gap_at_face_eV": 3.1, "filled_surface_states_above_valence_top_eV": 1.06, "empty_surface_states_below_conduction_bottom_eV": 0.51, "tensile_surface_stress_averaged_over_directions_N_per_m": 1.7, "outer_atoms_move_out_from_slab_middle_A": {"O": -0.01}}, "structure": {"cell": {"a": 4.715, "c": 14.937}, "sites": [["Mg", "3a", 0, 0, 0], ["Sn", "3b", 0, 0, 0.5], ["B", "6c", 0, 0, 0.248], ["O", "18f", 0.0024, 0.2932, 0.2485]], "relaxed_in": "r²SCAN", "starting_structure": "a calculated one from the Materials Project", "slab": {"atoms": 60, "thickness_A": 16.5, "surface_cell": {"a": 4.72, "b": 7.38, "gamma": 90.0}}}, "ground_state": {"method": "r²SCAN", "program": "dft", "energy_above_hull_meV_per_atom": 0, "magnetic_order": "none"}, "run_times": {"this_property": ["The learned potential PET-OMat, first guess at the structure, which DFT may not use (10 atoms): 16 s on 4 vCPUs (AMD EPYC).", "The learned potential PET-OMat, screening and relaxations of candidate slabs, 3 runs (at most 128 atoms): from 58 s (1 face) to 6.8 min (13 faces) on 16 vCPUs (Intel Xeon), summing to 9.0 min.", "r²SCAN relaxation in a fixed cell (40 atoms, 12 k-points, cell with vacuum, 5 steps): 4 s on one H100 GPU.", "r²SCAN relaxation in a fixed cell (30 atoms, 12 k-points, cell with vacuum, 5 steps): 11 s on 16 vCPUs (AMD EPYC).", "r²SCAN single point, 4 runs: from 12 s (10 atoms, 140 k-points) to 52 s (30 atoms, 20 k-points, cell with vacuum) on 4 vCPUs, summing to 1.9 min.", "r²SCAN relaxation in a fixed cell, 6 runs (cell with vacuum): from 14 s (30 atoms, 12 k-points, 6 steps) to 30 s (100 atoms, 8 k-points, 4 steps) on 16 vCPUs (AMD EPYC), summing to 2.2 min.", "r²SCAN single point, 7 runs (cell with vacuum): from 9 s (60 atoms, 6 k-points) to 38 s (100 atoms, 15 k-points) on 16 vCPUs (AMD EPYC), summing to 2.1 min.", "r²SCAN single point, 4 runs: from 15 s (20 atoms, 75 k-points) to 19 s (40 atoms, 6 k-points, cell with vacuum) on 4 vCPUs (AMD EPYC), summing to 66 s.", "r²SCAN single point with band energies, 4 runs (cell with vacuum): from 36 s (60 atoms, 15 k-points, bands at 29 k-points) to 61 s (100 atoms, 15 k-points, bands at 29 k-points) on 16 vCPUs (AMD EPYC), summing to 2.9 min.", "r²SCAN single point with band energies, 2 runs (10 atoms, bands at 1 k-point): 6 s (4×4×4 k-mesh) and 6 s (81 k-points) on 4 vCPUs (AMD EPYC).", "HSE06 single point with band energies (10 atoms, 4×4×4 k-mesh, bands at 1 k-point): 7 s on 16 vCPUs (AMD EPYC).", "HSE06 single point, 4 runs (cell with vacuum): from 24 s (30 atoms, 9 k-points) to 43 s (60 atoms, 6 k-points) on 16 vCPUs (AMD EPYC), summing to 2.0 min.", "Together these used 5.2 vCPU-hours and 4 s of an H100.", "These runs were for 4 cuts of its faces together."]}}